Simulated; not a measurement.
{"formula": "Ag2Au7Ge2", "space_group": "Immm", "property": "optical response and colour of a metal", "method": {"name": "r²SCAN", "program": "dft", "known_error": "In our tests on 21 metals, its reflectance near 633 nm missed the measured one by 4 percentage points in the median, but by 19 to 28 in copper, TiN and AuAl₂, and in an earlier test by 38 in VN."}, "notes": ["The spectrum is that of independent particles, without local fields or spin–orbit coupling. The free electrons' damping isn't calculated, but taken as 0.1 eV. The transitions between bands are smeared by 0.1 eV, and their lifetimes, which would smooth peaks and dips, are left out.", "A reflectance is a flat surface's at normal incidence, and the colour is that of its mirror reflection in daylight. They and ε are means over polarisations. The film is free-standing and has that mean ε, and the sunlight is AM1.5G. The sphere is far smaller than the wavelength, and a value for a range is a mean over photon energy.", "r²SCAN puts the filled d bands of Au too high, so any transitions from them begin too low, in a true metal by some tenths of an eV.", "The lowest plasmon is taken as the first energy at which ε₁ rises through zero with an ε₂ under 2, or under 5 if that zero is sharp."], "structure": {"cell": {"a": 3.633, "b": 8.758, "c": 12.484}, "sites": [["Ag", "4i", 0, 0, 0.1971], ["Au", "2b", 0, 0.5, 0.5], ["Au", "4j", 0.5, 0, 0.381], ["Au", "8l", 0, 0.2534, 0.3402], ["Ge", "4g", 0, 0.247, 0]], "relaxed_in": "r²SCAN", "starting_structure": "a calculated one from the Alexandria database"}, "values": {"unscreened_plasma_energy_of_free_electrons_eV": 5.7, "least_unscreened_plasma_energy_over_polarisations_eV": 5.65, "polarisation_of_plasmon_and_onset": "none, as they are those of the mean ε", "lowest_plasmon_eV": null, "interband_onset_eV": null, "reflectance_percent": {"450 nm": 64, "550 nm": 71, "633 nm": 72, "650 nm": 72}, "permittivity_at_633_nm": {"ε1": -16, "ε2": 17}, "interband_ε2": {"0.5 eV": 122, "0.75 eV": 68, "1 eV": 50, "1.25 eV": 30, "1.5 eV": 22, "2 eV": 16, "3 eV": 7.3, "5 eV": 5.5}, "plasmonic_quality_−ε1/ε2_at_633_nm": 0.91, "colour_CIELAB": {"L*": 87, "a*": -1, "b*": 6, "C*": 6}, "sunlight_absorbed_by_an_opaque_piece_percent": 25, "daylight_through_a_10_nm_film_percent": 27, "width_of_hyperbolic_range_eV": 0.0, "absorption_of_a_small_sphere_in_water_um2_per_um3": {"400 to 700 nm": 20, "700 to 1350 nm": 3.0}, "mean_interband_ε2_from_800_to_2500_nm": 53}, "ground_state": {"method": "r²SCAN", "program": "dft", "energy_above_hull_meV_per_atom": 95, "magnetic_order": "none"}, "notes_on_the_results": {"notes": ["The free electrons' plasma energy is 5.70 eV (5.6 along a, 5.7 along b and 5.7 along c). The mean ε₁ first rises through zero at 9.17 eV, but with an ε₂ of 2.6 that is too damped to count as a plasmon. With such a loss a zero counts only if its width is under a fifth of its energy, and this one's width is more than that energy. The mean ε has no plasmon up to 22 eV.", "The mean ε₂ of the transitions between bands is already over 1 at 0.3 eV, the lowest energy that is looked at, so no onset is given.", "At 633 nm, depending on the polarisation, it reflects 76% along a, 68% along b and 73% along c, a contrast of 8 points.", "The absorption of a small sphere of it in water has no strong, clear peak between 0.5 and 5 eV, but rises to 84 μm² per μm³ by 5 eV. The sphere's plasmon needs ε₁ near −3.5 and a small ε₂."]}, "run_times": {"this_property": ["r²SCAN single point with independent-particle optics (11 atoms, 288 k-points, 72-point k-mesh for the optics, 160 bands, k·p interpolation between the k-points): 2.1 min on 4 vCPUs (Intel Xeon)."]}}